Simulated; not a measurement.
{"formula": "CrVTe4", "space_group": "C2/m", "property": "electric field gradients and quadrupole couplings", "method": {"name": "r²SCAN+rVV10", "program": "dft", "known_error": "In our tests on 74 crystals, none a known magnet or with a U, 83 quadrupole couplings lay typically 10% from the measured ones, but small ones can be far off, and in four salts with nearly degenerate d orbitals Fe's Mössbauer splittings were mostly 1.6 to 3 times too large."}, "notes": ["The gradients are for atoms at rest. Vzz is the tensor's principal value of largest size. A coupling is the size of eQVzz/h, for the isotope's tabulated quadrupole moment Q (Stone, IAEA, INDC(NDS)-0833, 2021). A site's number counts its element's sites in the structure's order.", "Spin–orbit coupling is left out, which can move the gradients at and beside Te. In our tests it moved some heavy elements' by next to nothing, and Bi's in Bi₂Se₃ by over half.", "The gradients are those of the magnetic state, whose order, uneven filling of the orbitals or slight distortion can give a site a gradient or an asymmetry that the structure's symmetry forbids. Where it makes a site's atoms differ, the largest is given. An NQR line leaves out the hyperfine field of that order, which would split it.", "The remaining notes are on the crystal's structure and ground state.", "r²SCAN+rVV10 can give a metal moments that are too large, or that the real one lacks, and can choose the wrong order."], "caution": "Some of these results are doubtful; see the notes after them.", "values": {"sites": {"Cr": {"Vzz_1e21_V_per_m2": -1.29, "asymmetry": 0.63, "isotope": "53Cr", "quadrupole_coupling_size_MHz": 4.68, "highest_NQR_line_MHz": 2.49}, "V": {"Vzz_1e21_V_per_m2": 3.93, "asymmetry": 0.79, "Vzz_axis": "along b", "isotope": "51V", "quadrupole_coupling_size_MHz": 4.94, "highest_NQR_line_MHz": 0.989}, "Te1": {"Vzz_1e21_V_per_m2": -8.84, "asymmetry": 0.24}, "Te2": {"Vzz_1e21_V_per_m2": -9.55, "asymmetry": 0.94}}}, "structure": {"cell": {"a": 14.235, "b": 3.72, "c": 6.675, "beta": 118.46}, "sites": [["Cr", "2a", 0, 0, 0], ["V", "2d", 0, 0.5, 0.5], ["Te", "4i", 0.1275, 0, 0.4582], ["Te", "4i", 0.3729, 0, 0.0402]], "relaxed_in": "r²SCAN+rVV10", "starting_structure": "a calculated one from the Alexandria database"}, "ground_state": {"method": "r²SCAN+rVV10", "program": "dft", "energy_above_hull_meV_per_atom": 64, "magnetic_order": "ferromagnetic"}, "notes_on_the_results": {"notes": ["By Löwdin's projections, V's d orbitals hold 3.86 electrons, and dxy + dx²−y² − (dxz + dyz)/2 − dz² is +0.20, with z along the axis of Vzz. These counts move charge from anions to cations, so they compare only between sites with like neighbours, and to about 0.03 electron. A positive imbalance makes Vzz more positive, but uneven p orbitals, which aren't counted, often outweigh it.", "At Cr, Te1 and Te2, a coarser mesh of k-points may change the gradient by up to a quarter, or by 0.04 × 10²¹ V/m² where it is small.", "Where the asymmetry is near 1, Vzz's sign and axis say little."]}, "run_times": {"this_property": ["r²SCAN+rVV10 single point with electric field gradients, 2 runs (6 atoms, spin-polarised): 74 s (1,296 k-points) and 1.9 min (2,916 k-points) on 16 vCPUs (AMD EPYC).", "r²SCAN+rVV10 single point (6 atoms, 640 k-points, spin-polarised): 43 s on 16 vCPUs (AMD EPYC).", "Together these used 62 vCPU-minutes."]}}